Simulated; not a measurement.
{"formula": "Al5O8", "space_group": "P6_3mc", "property": "magnetic ground state among collinear orders", "method": {"name": "r²SCAN", "program": "dft", "known_error": "On oxides and halides that come out as metals without a U in our tests, it told rightly whether a magnet has a net moment or is an antiferromagnet in 25 of 44, and gave moments to 32 of 38 that have no magnetic order. Its competing phases and elements may have used one too. Put on one zero, their energies agreed within 0.13 meV per atom in nine of ten, but about one magnetic run in fifty ended in another state."}, "notes": ["The moments are spins alone, and a site's is that within a sphere whose radius is about 0.4 of its atom's shortest bond.", "A label such as O3 counts that element's sites, in the structure's order.", "Without a U, r²SCAN can turn an insulating oxide or halide with moments into a metal.", "r²SCAN can give a metal moments that are too large, or that the real one lacks, and can choose the wrong order."], "caution": "Some of these results are doubtful; see the notes after them.", "structure": {"cell": {"a": 5.541, "c": 8.939}, "sites": [["Al", "2b", "1/3", "2/3", 0], ["Al", "2b", "1/3", "2/3", 0.4127], ["Al", "6c", 0.1617, 0.8383, 0.688], ["O", "2a", 0, 0, 0.087], ["O", "2b", "1/3", "2/3", 0.7978], ["O", "6c", 0.1714, 0.8286, 0.2995], ["O", "6c", 0.4876, 0.5124, 0.5585]], "relaxed_in": "r²SCAN", "starting_structure": "a calculated one from the Alexandria database"}, "values": {"magnetic_order": "ferromagnetic", "kind_of_order_is_decided_in_this_method": false, "net_moment_μB_per_formula_unit": 1.0, "magnetisation_T": 0.098, "site_moments_μB": {"O3": 0.28}, "spin_polarisation_at_fermi_level_percent": -100, "whole_band_gap_of_the_insulating_spin_eV": 6.51, "list_of_orders": [{"order": "parallel spins", "energy_meV_per_magnetic_atom": 0}, {"order": "spins opposed in none of the O3–O3 pairs at 2.69 Å, none at 2.85 Å and half at 4.76 Å", "energy_meV_per_magnetic_atom": 1.3}, {"order": "spins opposed in none of the O3–O3 pairs at 2.69 Å, none at 2.85 Å and all at 4.76 Å", "energy_meV_per_magnetic_atom": 3.0}, {"order": "spins opposed in 1/3 of the O3–O3 pairs at 2.69 Å, 1/3 at 2.85 Å and 2/3 at 4.76 Å", "energy_meV_per_magnetic_atom": 18.6}]}, "ground_state": {"method": "r²SCAN", "program": "dft", "energy_above_hull_meV_per_atom": 111}, "notes_on_the_results": {"notes": ["By their coarse meshes of k-points, the list's energies can be several meV off.", "The polarisation is averaged over about 0.1 eV, and is negative since it favours the minority spin.", "The magnetic order is undecided, since the lowest states are too close to rank with confidence. One of them has opposed spins and no net moment, and the values are for another.", "This is the lowest state found from 12 collinear starts. The list's distances and energies, per magnetic atom, are from rougher runs with fewer k-points, on the structure relaxed from parallel spins. With the two compared states relaxed and with the full k-points, the best other state lies 1.2 meV per magnetic atom higher. The list leaves out further states, from +25 up. The atoms that count as magnetic here are 3/8 of the O.", "The ground state's Fermi level lies about 0.3 eV below a gap of about 5.9 eV, with 2 holes between them for every 26 atoms. It is a half-metal, with its gap in the majority spin."]}}